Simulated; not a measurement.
{"material": "SiH on PdSe₂", "family": "stacked monolayers of unlike semiconductors", "design": {"first": "PdSe2", "second": "SiH"}, "what": "The band offsets of one monolayer on another. The barrier for an electron is the second sheet's conduction edge less the first's, and for a hole the first's valence edge less the second's. Where a sheet's two faces are of different elements, the one named last faces the other sheet. A polar sheet's free structure may be given either way up. No sheet's stability was tested. Structures are Cartesian, in Å.", "method": "The programs are VASP 6.6.1 (our patched build r9) and our DFT code, both without spin polarisation. Each free sheet is relaxed in r²SCAN+rVV10 in VASP, within its structure type, after a rough relaxation in PBEsol. Its band edges against the vacuum are from HSE06 in VASP, plus a shift by spin–orbit coupling. Its r²SCAN edges, which are given for comparison, are also VASP's, without the coupling. For PdSe₂, the spin–orbit shift is from r²SCAN in VASP. For SiH, the spin–orbit shift is from r²SCAN in VASP. A slightly strained common cell gives the spacing, the binding and the dipole that joining makes, which is added to the offsets. The stack is relaxed in r²SCAN+rVV10 in VASP, with no dipole correction, and then in our DFT code, with a dipole correction, to forces of 0.03 eV/Å. Its binding and dipole are from single points in r²SCAN+rVV10 in our DFT code, with a dipole correction and without spin–orbit coupling. The common cell stands for a twisted or incommensurate stack, on which the spacing and binding depend. The sheets' mixing of states and screening of each other are left out, as are excitons, and an alloy is one ordered cell. The check against measurements used only VASP, with spin–orbit shifts from r²SCAN, so the steps in our DFT code are untested against measurement.", "check_against_measurements": {"summary": "No barrier for electrons was scored against a measurement in this family. Five between dichalcogenides of Mo, W or Pt were missed by 0.07 eV on average (Baranowski 2017, Li 2021, Catanzaro 2023, Zhao 2024, Zhang 2025). The one that was found for another sheet, from MoS₂ into BN, is converted from two measurements for holes that disagree (Xing 2020, Huberich 2026), and the calculation is 1.3 eV under their mean. The barrier for holes failed its check, mostly through doubtful measurements that it missed by up to 2.8 eV, as from WSe₂ into SnS₂ (Zribi 2019). It was 0.4 to 0.5 eV too small into BN from three dichalcogenides (Ulstrup 2019, Sushko 2020, Magorrian 2022), and 0.4 too large from MoSe₂ into PbI₂ (Xiao 2020). From WS₂ into GaS it is 0.97 eV, against 0.58 for stoichiometric GaS and 0.92 for a sulphur-poor film (Lu 2021). The least change below is a guess from those misses. No binding energy was checked.", "properties": {"barrier for electrons": {"bar": "unchecked", "least_change_taken_as_resolved": "0.6 eV"}}, "failed": {"barrier for holes": "an error in a change of 1.12 eV, against a bar of 0.35 and 1.07 for predicting no change, mostly through three doubtful measurements among nine"}}, "caution": "Some of these results are doubtful; see the notes after them.", "first": {"name": "PdSe2", "formula": "PdSe2", "structure_type": "pentagons, like PdSe₂", "edges_against_the_facing_vacuum_eV": {"r2SCAN": {"valence": -5.602, "conduction": -3.962}, "HSE06": {"valence": -6.01, "conduction": -3.734}, "HSE06_with_spin_orbit_shift": {"valence": -6.001, "conduction": -3.749}}, "edges_in_this_cell's_zone": ["0.42 Å⁻¹ from Γ", "0.58 Å⁻¹ from Γ"], "gap_eV": 2.252, "least_direct_gap_eV": 2.351, "vacuum_rise_from_far_to_facing_side_eV": 0.0, "before_relaxing": {"symbols": ["Pd", "Pd", "Se", "Se", "Se", "Se"], "cell": [[5.7498, 0.0, 0.0], [0.0, 5.8793, 0.0], [0.0, 0.0, 15.3986]], "positions": [[0.0, 0.0, 7.6993], [2.8749, 2.93965, 7.6993], [2.242422, -0.67612, 7.0], [-2.242422, 0.67612, 8.3986], [0.632478, 2.26353, 7.0], [-0.632478, -2.26353, 8.3986]]}, "relaxed": {"symbols": ["Pd", "Pd", "Se", "Se", "Se", "Se"], "cell": [[5.646176, 0.0, 0.0], [0.0, 5.847984, 0.0], [0.0, 0.0, 15.520992]], "positions": [[0.0, 0.0, 7.760496], [2.823088, 2.923992, 7.760496], [2.21653, 5.15414, 7.0], [3.429645, 0.693845, 8.520992], [0.606557, 2.230148, 7.0], [5.039618, 3.617837, 8.520992]]}}, "second": {"name": "SiH", "formula": "SiH", "structure_type": "a honeycomb capped on both sides", "edges_against_the_facing_vacuum_eV": {"r2SCAN": {"valence": -5.288, "conduction": -2.831}, "HSE06": {"valence": -5.566, "conduction": -2.642}, "HSE06_with_spin_orbit_shift": {"valence": -5.55, "conduction": -2.643}}, "edges_in_this_cell's_zone": ["Γ", "M"], "gap_eV": 2.907, "least_direct_gap_eV": 3.195, "vacuum_rise_from_far_to_facing_side_eV": -0.0, "before_relaxing": {"symbols": ["H", "Si", "Si", "H"], "cell": [[3.7074, 0.0, 0.0], [-1.8537, 3.210703, 0.0], [0.0, 0.0, 17.428893]], "positions": [[0.0, 0.0, 7.0], [0.0, 0.0, 8.42], [-0.0, 2.140468, 9.008893], [-0.0, 2.140468, 10.428893]]}, "relaxed": {"symbols": ["H", "Si", "Si", "H"], "cell": [[3.856507, 0.0, 0.0], [-1.928253, 3.339833, 0.0], [0.0, 0.0, 17.708693]], "positions": [[0.0, 0.0, 7.0], [0.0, 0.0, 8.491607], [0.0, 2.226555, 9.217086], [0.0, 2.226555, 10.708693]]}}, "alignment": "type II, with electrons in PdSe₂ and holes in SiH, 1.88 eV apart", "barriers_from_first_into_second_eV": {"electron": 1.026, "hole": -0.371}, "stack": {"principal_strains": [[-0.0054, -0.007], [0.0072, 0.0055]], "spacing_A": 2.357, "rigid_binding_meV_per_A2": 9.99, "rise_of_second_sheet_by_the_dipole_eV": -0.08, "before_relaxing": {"symbols": ["Pd", "Pd", "Se", "Se", "Se", "Se", "Pd", "Pd", "Se", "Se", "Se", "Se", "Pd", "Pd", "Se", "Se", "Se", "Se", "Pd", "Pd", "Se", "Se", "Se", "Se", "Pd", "Pd", "Se", "Se", "Se", "Se", "Pd", "Pd", "Se", "Se", "Se", "Se", "H", "Si", "Si", "H", "H", "Si", "Si", "H", "H", "Si", "Si", "H", "H", "Si", "Si", "H", "H", "Si", "Si", "H", "H", "Si", "Si", "H", "H", "Si", "Si", "H", "H", "Si", "Si", "H", "H", "Si", "Si", "H", "H", "Si", "Si", "H", "H", "Si", "Si", "H", "H", "Si", "Si", "H", "H", "Si", "Si", "H", "H", "Si", "Si", "H", "H", "Si", "Si", "H"], "cell": [[11.632916, 0.0, 0.0], [-5.816457, 16.819272, 0.0], [0.0, 0.0, 21.947685]], "positions": [[1e-06, 11.212848, 7.760496], [2.90823, 8.409636, 7.760496], [5.126355, 9.011924, 7.0], [0.690105, 7.80735, 8.520992], [2.218126, 10.610562, 7.0], [3.598334, 6.208712, 8.520992], [5.816459, 11.212848, 7.760496], [-2.908228, 8.409636, 7.760496], [-0.690103, 9.011924, 7.0], [6.506563, 7.80735, 8.520992], [-3.598332, 10.610562, 7.0], [9.414792, 6.208712, 8.520992], [0.0, 5.606424, 7.760496], [2.908229, 2.803212, 7.760496], [5.126355, 3.4055, 7.0], [0.690105, 2.200926, 8.520992], [2.218126, 5.004138, 7.0], [3.598334, 0.602288, 8.520992], [5.816459, 5.606424, 7.760496], [8.724687, 2.803212, 7.760496], [-0.690103, 3.4055, 7.0], [6.506563, 2.200926, 8.520992], [8.034584, 5.004138, 7.0], [9.414792, 0.602288, 8.520992], [0.0, 0.0, 7.760496], [-2.908228, 14.01606, 7.760496], [-0.690102, 14.618348, 7.0], [6.506564, 13.413774, 8.520992], [-3.598331, 16.216986, 7.0], [-2.218124, 11.815136, 8.520992], [5.816458, 0.0, 7.760496], [2.90823, 14.01606, 7.760496], [5.126356, 14.618348, 7.0], [0.690106, 13.413774, 8.520992], [2.218127, 16.216986, 7.0], [3.598335, 11.815136, 8.520992], [4.18764, 13.625418, 14.947685], [4.18764, 13.625418, 13.456078], [4.18764, 11.382849, 12.730599], [4.18764, 11.382849, 11.238992], [6.126459, 10.261563, 14.947685], [6.126459, 10.261563, 13.456078], [6.126459, 8.018994, 12.730599], [6.126459, 8.018994, 11.238992], [8.065278, 6.897709, 14.947685], [8.065278, 6.897709, 13.456078], [8.065278, 4.65514, 12.730599], [8.065278, 4.65514, 11.238992], [10.004097, 3.533854, 14.947685], [10.004097, 3.533854, 13.456078], [10.004097, 1.291285, 12.730599], [10.004097, 1.291285, 11.238992], [0.310001, 13.625418, 14.947685], [0.310001, 13.625418, 13.456078], [0.310001, 11.382849, 12.730599], [0.310001, 11.382849, 11.238992], [2.24882, 10.261563, 14.947685], [2.24882, 10.261563, 13.456078], [2.24882, 8.018994, 12.730599], [2.24882, 8.018994, 11.238992], [4.187639, 6.897709, 14.947685], [4.187639, 6.897709, 13.456078], [4.187639, 4.65514, 12.730599], [4.187639, 4.65514, 11.238992], [6.126458, 3.533854, 14.947685], [6.126458, 3.533854, 13.456078], [6.126459, 1.291285, 12.730599], [6.126459, 1.291285, 11.238992], [8.065278, 0.17, 14.947685], [8.065278, 0.17, 13.456078], [2.248821, 14.746703, 12.730599], [2.248821, 14.746703, 11.238992], [-3.567638, 13.625418, 14.947685], [-3.567638, 13.625418, 13.456078], [-3.567638, 11.382849, 12.730599], [-3.567638, 11.382849, 11.238992], [-1.628819, 10.261563, 14.947685], [-1.628819, 10.261563, 13.456078], [-1.628818, 8.018994, 12.730599], [-1.628818, 8.018994, 11.238992], [0.31, 6.897709, 14.947685], [0.31, 6.897709, 13.456078], [0.310001, 4.65514, 12.730599], [0.310001, 4.65514, 11.238992], [2.24882, 3.533854, 14.947685], [2.24882, 3.533854, 13.456078], [2.24882, 1.291285, 12.730599], [2.24882, 1.291285, 11.238992], [4.187639, 0.17, 14.947685], [4.187639, 0.17, 13.456078], [-1.628818, 14.746703, 12.730599], [-1.628818, 14.746703, 11.238992], [0.31, 0.17, 14.947685], [0.31, 0.17, 13.456078], [6.12646, 14.746703, 12.730599], [6.12646, 14.746703, 11.238992]]}, "relaxed": {"symbols": ["Pd", "Pd", "Se", "Se", "Se", "Se", "Pd", "Pd", "Se", "Se", "Se", "Se", "Pd", "Pd", "Se", "Se", "Se", "Se", "Pd", "Pd", "Se", "Se", "Se", "Se", "Pd", "Pd", "Se", "Se", "Se", "Se", "Pd", "Pd", "Se", "Se", "Se", "Se", "H", "Si", "Si", "H", "H", "Si", "Si", "H", "H", "Si", "Si", "H", "H", "Si", "Si", "H", "H", "Si", "Si", "H", "H", "Si", "Si", "H", "H", "Si", "Si", "H", "H", "Si", "Si", "H", "H", "Si", "Si", "H", "H", "Si", "Si", "H", "H", "Si", "Si", "H", "H", "Si", "Si", "H", "H", "Si", "Si", "H", "H", "Si", "Si", "H", "H", "Si", "Si", "H"], "cell": [[11.632916, 0.0, 0.0], [-5.816457, 16.819272, 0.0], [0.0, 0.0, 21.852933]], "positions": [[-0.057889, 11.265626, 7.842053], [2.84636, 8.491436, 7.813896], [5.057757, 9.077127, 6.988935], [0.63267, 7.928516, 8.654165], [2.152847, 10.698893, 7.018944], [3.548189, 6.314592, 8.648855], [5.75153, 11.25932, 7.850668], [-2.969829, 8.485103, 7.837021], [-0.741901, 9.053712, 7.065343], [6.42517, 7.908207, 8.55332], [-3.650907, 10.698638, 7.066767], [9.319311, 6.298737, 8.698904], [-0.070114, 5.676906, 8.011463], [2.84283, 2.865024, 8.048856], [5.033977, 3.4519, 7.159253], [0.631038, 2.275923, 8.889662], [2.128969, 5.043589, 7.218961], [3.566682, 0.661522, 8.813597], [5.753515, 5.671779, 7.872526], [8.65911, 2.863819, 8.031395], [-0.732397, 3.43632, 7.311238], [6.414008, 2.307497, 8.728237], [7.993603, 5.043097, 7.159839], [9.301578, 0.639817, 8.828787], [-0.071195, 0.063584, 8.124198], [-2.973258, 14.07121, 8.005166], [-0.769715, 14.698983, 7.197243], [6.439329, 13.414391, 8.745595], [-3.677936, 16.298476, 7.316083], [-2.269069, 11.82877, 8.65015], [5.75953, 0.071571, 7.98857], [2.843822, 14.077354, 7.960122], [5.078765, 14.700429, 7.263557], [0.616373, 13.45589, 8.682902], [2.169945, 16.302527, 7.208856], [3.511409, 11.826194, 8.619842], [4.08469, 13.655614, 14.806352], [4.20578, 13.604859, 13.319016], [4.280627, 11.336823, 12.69604], [4.464912, 11.285451, 11.215402], [6.229847, 10.278148, 15.017372], [6.180543, 10.229279, 13.528621], [6.155388, 8.008383, 12.749577], [6.108252, 8.144481, 11.264099], [8.284471, 6.790208, 14.727212], [8.135116, 6.841043, 13.241839], [8.090665, 4.597394, 12.515076], [8.067332, 4.548284, 11.022076], [10.072847, 3.699946, 14.765337], [10.050993, 3.547447, 13.279962], [10.080529, 1.253824, 12.762281], [10.221977, 1.195393, 11.276393], [0.307397, 13.53808, 14.433893], [0.345691, 13.580639, 12.938277], [0.367557, 11.311244, 12.297798], [0.415259, 11.175795, 10.808333], [2.102964, 10.250138, 14.686267], [2.262242, 10.234197, 13.201583], [2.32822, 7.989371, 12.499204], [2.451249, 8.014459, 11.011448], [4.092436, 6.757657, 14.807378], [4.20502, 6.82813, 13.32042], [4.240598, 4.600457, 12.543657], [4.271963, 4.586729, 11.050428], [6.181436, 3.509553, 14.778077], [6.169429, 3.4786, 13.285253], [6.175005, 1.217282, 12.624125], [6.21007, 1.167387, 11.133056], [8.072319, -0.041825, 14.8127], [8.110932, 0.087957, 13.3259], [2.340782, 14.729146, 12.426896], [2.519839, 14.830787, 10.945371], [-3.347767, 13.616049, 14.687211], [-3.505878, 13.596949, 13.201562], [-3.599443, 11.326544, 12.580418], [-3.831509, 11.239576, 11.107901], [-1.465309, 10.246965, 14.590374], [-1.574709, 10.237703, 13.100308], [-1.614485, 7.988906, 12.410262], [-1.68454, 7.99725, 10.917627], [0.307145, 6.89586, 14.599074], [0.343021, 6.880166, 13.105128], [0.346885, 4.619405, 12.453878], [0.334321, 4.574551, 10.959436], [2.239303, 3.64061, 14.748928], [2.274713, 3.528398, 13.259808], [2.244422, 1.241448, 12.707368], [2.074574, 1.167061, 11.226227], [4.238991, -0.088084, 14.735781], [4.218768, 0.073665, 13.251108], [-1.627386, 14.72104, 12.331924], [-1.750937, 14.810339, 10.844015], [0.376995, 0.134376, 15.054814], [0.355557, 0.142533, 13.564489], [6.150832, 14.775994, 12.699835], [6.091558, 14.972594, 11.220269]]}}, "notes_on_the_results": {"warnings": ["One barrier is too near zero for this method to settle the type of alignment.", "In this cell PdSe₂ ripples by 0.3 Å from crest to trough, in r²SCAN+rVV10. The spacing is between the faces' mean heights, and the binding is against the sheets held in that shape.", "In this cell SiH ripples by 0.6 Å from crest to trough, in r²SCAN+rVV10. The spacing is between the faces' mean heights, and the binding is against the sheets held in that shape."]}, "run_times": ["relaxation in r²SCAN+rVV10, in our DFT code (96 atoms): 88 s on 16 vCPUs (AMD EPYC).", "single point in r²SCAN+rVV10, in our DFT code, 3 runs (36 to 96 atoms): 23 to 68 s each on 16 vCPUs (AMD EPYC, Intel Xeon)."]}